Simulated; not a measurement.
{"formula": "Be2C", "space_group": "Fm-3m", "property": "the elastic constants, and the bulk, shear and Young's moduli", "method": {"name": "small strains, starting from the crystal as relaxed in AM05", "program": "VASP 6.6.1", "run_in": "AM05", "as_run": ["VASP strained the relaxed crystal, in AM05."], "in_general": "The cell is strained slightly along each independent direction, its atoms are relaxed, and the elastic constants are read from the stresses, in the ground state's own method and magnetic order. The moduli are Hill's means for a dense polycrystal at 0 K. They say how a perfect crystal gives at first, and nothing of when it yields or breaks. Our DFT code, VASP or ABINIT gives the forces and stresses, and our own scripts fit the constants to them. Outside our DFT code they also relax the atoms, and they correct VASP's stress for its cutoff."}, "notes": ["VASP strained the relaxed crystal, in AM05."], "values": {"bulk_modulus_in_GPa": 205, "shear_modulus_in_GPa": 237, "Young's_modulus_in_GPa": 513}, "structure": {"cell": {"a": 4.313}, "sites": [["Be", "8c", 0.25, 0.25, 0.25], ["C", "4a", 0, 0, 0]], "relaxed_in": "AM05", "starting_structure": "a measured one from the Crystallography Open Database"}, "notes_on_the_results": {"notes": ["Elastic constants in GPa (atoms relaxed under strains of about 1%): C₁₁ = 577, C₁₂ = 19.2, C₄₄ = 212.", "A polycrystal, by Hill's mean: bulk modulus 205 GPa, shear modulus 237 GPa, Young's modulus 513 GPa, Poisson's ratio 0.08."]}, "run_times": {"this_calculation": ["The learned potential PET-OMat, finite-difference Hessian to precondition DFT's relaxation, 2 runs (3 atoms): 9 s each on 4 vCPUs (AMD EPYC).", "VASP, AM05 relaxation in a fixed cell for the elastic constants, 2 runs (3 atoms, 10×10×10 k-mesh, 2 steps): 12 to 16 s each on 16 vCPUs (AMD EPYC).", "Together these used 8.7 vCPU-minutes."]}}